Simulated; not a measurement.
{"formula": "Ra2MnSi2O7", "space_group": "P-42_1m", "property": "magnetic ground state among collinear orders", "method": {"name": "r²SCAN+U (U = 1.7 eV on Mn)", "program": "dft", "known_error": "On oxides and halides with a U in our tests, it told rightly whether a magnet has a net moment or is an antiferromagnet in 158 of 184, missed measured ordered moments by 0.3 μB on average, and gave an order to 10 of 11 that really have none."}, "notes": ["The moments are spins alone, and a site's is that within a sphere whose radius is about 0.4 of its atom's shortest bond.", "The values with spin–orbit coupling rest on a further run, with no atom moved and the spins started along c. All the others leave it out.", "Nearly all the compounds of Ra from which the hull is built are copies of like elements' compounds, so a missing competing phase is likelier than usual.", "In our tests on oxides of divalent Mn or Ni, the gap in r²SCAN with a U was mostly too narrow, by up to 1.8 eV."], "caution": "Some of these results are doubtful; see the notes after them.", "structure": {"cell": {"a": 8.446, "c": 5.523}, "sites": [["Ra", "4e", 0.1653, 0.6653, 0.4893], ["Mn", "2a", 0, 0, 0], ["Si", "4e", 0.366, 0.866, 0.0414], ["O", "2c", 0, 0.5, 0.8712], ["O", "4e", 0.3601, 0.8601, 0.751], ["O", "8f", 0.0761, 0.2026, 0.8262]], "relaxed_in": "r²SCAN+U (U = 1.7 eV on Mn)", "starting_structure": "a guess, made by putting other elements into another crystal's structure, with its cell estimated from like compounds, by learned potentials and a fit to DFT's volumes"}, "values": {"magnetic_order": "antiferromagnetic", "kind_of_order_is_decided_in_this_method": true, "net_moment_μB_per_formula_unit": 0.0, "site_moments_μB": {"Mn": [4.1, -4.1]}, "with_spin_orbit": {"sizes_of_spin_moments_μB": {"Mn": 4.1}}, "without_it_on_the_same_k_points": {"sizes_of_spin_moments_μB": {"Mn": 4.1}}, "list_of_orders": [{"order": "the ground state's order (spins opposed in none of the Mn–Mn pairs at 5.52 Å and all at 5.97 Å)", "energy_meV_per_magnetic_atom": -1.3}, {"order": "spins opposed in all of the Mn–Mn pairs at 5.52 Å and all at 5.97 Å", "energy_meV_per_magnetic_atom": -1.2}, {"order": "spins opposed in none of the Mn–Mn pairs at 5.52 Å and half at 5.97 Å", "energy_meV_per_magnetic_atom": -0.7}, {"order": "spins opposed in all of the Mn–Mn pairs at 5.52 Å and half at 5.97 Å", "energy_meV_per_magnetic_atom": -0.7}, {"order": "parallel spins", "energy_meV_per_magnetic_atom": 0}]}, "ground_state": {"method": "r²SCAN+U", "program": "dft", "energy_above_hull_meV_per_atom": 0}, "notes_on_the_results": {"notes": ["By their coarse meshes of k-points, the list's energies can be several meV off.", "Spins are parallel out to 5.52 Å, and opposed in all of the Mn–Mn pairs at 5.97 Å and in all at 8.13 Å. The spins form alternating (100) layers, 4.2 Å apart.", "This is the lowest state found from six collinear starts. The list's distances and energies, per Mn, are from rougher runs with fewer k-points, on the structure relaxed from parallel spins. With the full k-points, and relaxed only where that promised a gain, this state lies 1.3 meV per Mn below parallel spins. Relaxing this order promised next to no gain, so its structure is the one to which the parallel start relaxed. The list leaves out further states, from +0.1 up."]}}